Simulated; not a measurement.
{"formula": "MgRh6Ge3P", "space_group": "P-6m2", "property": "optical response and colour of a metal", "method": {"name": "r²SCAN", "program": "dft", "known_error": "In our tests on 21 metals, its reflectance near 633 nm missed the measured one by 4 percentage points in the median, but by 19 to 28 in copper, TiN and AuAl₂, and in an earlier test by 38 in VN."}, "notes": ["The spectrum is that of independent particles, without local fields or spin–orbit coupling. The free electrons' damping isn't calculated, but taken as 0.1 eV. The transitions between bands are smeared by 0.1 eV, and their lifetimes, which would smooth peaks and dips, are left out.", "A reflectance is a flat surface's at normal incidence, and the colour is that of its mirror reflection in daylight. They and ε are means over polarisations. The film is free-standing and has that mean ε, and the sunlight is AM1.5G. The sphere is far smaller than the wavelength, and a value for a range is a mean over photon energy.", "The lowest plasmon is taken as the first energy at which ε₁ rises through zero with an ε₂ under 2, or under 5 if that zero is sharp. The strongest peak of energy loss can lie far higher. Over 8 eV ε₁ often grazes zero, so the plasmon can be many eV wide, and another zero could have counted. Its energy hasn't been tested against measurement."], "values": {"unscreened_plasma_energy_of_free_electrons_eV": 3.38, "least_unscreened_plasma_energy_over_polarisations_eV": 3.1, "polarisation_of_plasmon_and_onset": "across c", "lowest_plasmon_eV": 19.53, "interband_onset_eV": null, "reflectance_percent": {"450 nm": 43, "550 nm": 51, "633 nm": 50, "650 nm": 49}, "permittivity_at_633_nm": {"ε1": 5.5, "ε2": 19}, "interband_ε2": {"0.5 eV": 50, "0.75 eV": 35, "1 eV": 26, "1.25 eV": 30, "1.5 eV": 23, "2 eV": 20, "3 eV": 14, "5 eV": 9.7}, "colour_CIELAB": {"L*": 76, "a*": -2, "b*": 7, "C*": 8}, "sunlight_absorbed_by_an_opaque_piece_percent": 47, "daylight_through_a_10_nm_film_percent": 25, "width_of_hyperbolic_range_eV": 0.0, "absorption_of_a_small_sphere_in_water_um2_per_um3": {"400 to 700 nm": 14, "700 to 1350 nm": 5.1}, "mean_interband_ε2_from_800_to_2500_nm": 31}, "structure": {"cell": {"a": 7.12, "c": 3.681}, "sites": [["Mg", "1a", 0, 0, 0], ["Rh", "3j", 0.5303, 0.4697, 0], ["Rh", "3k", 0.201, 0.799, 0.5], ["Ge", "3k", 0.8073, 0.1927, 0.5], ["P", "1c", "1/3", "2/3", 0]], "relaxed_in": "r²SCAN", "starting_structure": "a calculated one, made by putting other elements into a structure from the Materials Project or the Crystallography Open Database and relaxing it with the learned potential PET-OMat"}, "ground_state": {"method": "r²SCAN", "program": "dft", "energy_above_hull_meV_per_atom": 26, "magnetic_order": "none"}, "notes_on_the_results": {"notes": ["The free electrons' plasma energy is 3.38 eV (3.5 across c and 3.1 along c). The plasmon is given for light polarised across c, where the crystal conducts best. That polarisation's ε₁ first rises through zero at 0.93 eV, but with an ε₂ of 32 that is too damped to count as a plasmon. The lowest zero that is sharp, or has little loss, is the plasmon at 19.53 eV.", "For light polarised across c, the ε₂ of the transitions between bands is already over 1 at 0.3 eV, the lowest energy that is looked at, so no onset is given. A clear window, in which it stays under 1 just above the plasmon, is looked for only where the plasmon lies under 5 eV.", "At 633 nm, depending on the polarisation, it reflects 51% across c and 47% along c, a contrast of 4 points.", "The absorption of a small sphere of it in water has no strong, clear peak between 0.5 and 5 eV, but rises to 50 μm² per μm³ by 5 eV. The sphere's plasmon needs ε₁ near −3.5 and a small ε₂.", "From 1.30 eV to 1.72 eV, ε₁ is negative for one polarisation and positive for another, and that is the widest of several such stretches. But to count as hyperbolic it has to be larger in size than ε₂ in both, and no such range is 0.05 eV wide. Within that stretch it comes nearest at 1.48 eV, where ε is −1.4 + 26i across c and 12 + 20i along c."]}, "run_times": {"this_property": ["r²SCAN single point with independent-particle optics (11 atoms, 432 k-points, 161 bands, k·p interpolation between the k-points): 1.7 min on 4 vCPUs (AMD EPYC)."]}}